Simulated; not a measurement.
{"formula": "Sc3AlSe6", "space_group": "Cmc2_1", "property": "band gap", "method": {"name": "HSE06, without phonons or spin–orbit coupling, but for the values that name the coupling", "program": "dft", "known_error": "In our tests on 150 semiconductors to which it gave 1 to 4 eV, HSE06 missed the measured gap by 0.3 eV on average, and was up to about 1 eV too narrow in ionic ones."}, "notes": ["Coordinates of k are in the reciprocal axes of the conventional cell."], "values": {"band_gap_eV": 2.15, "gap_type": "direct", "valence_top_at": "zone-boundary point k = (0, 1, 0)", "conduction_bottom_at": "zone-boundary point k = (0, 1, 0)", "least_direct_gap_eV": 2.15, "band_gap_with_spin_orbit_eV": 2.12}, "structure": {"cell": {"a": 10.691, "b": 13.354, "c": 6.459}, "sites": [["Sc", "4a", 0, 0.0942, 0], ["Sc", "8b", 0.1837, 0.403, 0.1033], ["Al", "4a", 0, 0.2943, 0.6365], ["Se", "4a", 0, 0.2832, 0.2701], ["Se", "4a", 0, 0.4588, 0.7879], ["Se", "8b", 0.1639, 0.0361, 0.2998], ["Se", "8b", 0.1698, 0.225, 0.8243]], "relaxed_in": "r²SCAN", "starting_structure": "a calculated one from the Alexandria database"}, "ground_state": {"method": "r²SCAN", "program": "dft", "energy_above_hull_meV_per_atom": 105, "band_gap_eV": 1.58, "magnetic_order": "none"}, "notes_on_the_results": {"notes": ["The gap with spin–orbit coupling is HSE06's, less the 0.03 eV that the coupling takes from the gap in r²SCAN on this structure."]}, "run_times": {"this_property": ["HSE06 single point with band energies (20 atoms, 36 k-points, bands at 6 k-points): 71 s on 32 vCPUs (Intel Xeon).", "r²SCAN+SOC single point with band energies (20 atoms, 24 k-points, with a search for the band edges over many further k-points): 2.9 min on 16 vCPUs (Intel Xeon).", "Together these used 83 vCPU-minutes.", "Of these, the runs added for a study of the band edges with spin–orbit coupling (methods run: r²SCAN+SOC) used 46 vCPU-minutes.", "A calculation may also rest on runs that weren't added for it."]}}